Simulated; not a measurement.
{"formula": "ZrTiCS", "space_group": "P-3m1", "property": "electric field gradients and quadrupole couplings", "method": {"name": "r²SCAN", "program": "dft", "known_error": "In our tests on 74 crystals, 83 quadrupole couplings of various elements lay typically 10% from the measured ones, and within 25% four times in five, though small ones can be far off."}, "notes": ["The gradients are for atoms at rest. Vzz is the tensor's principal value of largest size. A coupling is the size of eQVzz/h, for the isotope's tabulated quadrupole moment Q (Stone, IAEA, INDC(NDS)-0833, 2021). A site's number counts its element's sites in the structure's order."], "structure": {"cell": {"a": 3.325, "c": 11.705}, "sites": [["Zr", "2d", "1/3", "2/3", 0.1075], ["Ti", "2d", "1/3", "2/3", 0.4082], ["C", "1a", 0, 0, 0], ["C", "1b", 0, 0, 0.5], ["S", "2d", "1/3", "2/3", 0.7348]], "relaxed_in": "r²SCAN", "starting_structure": "a calculated one from the Open Quantum Materials Database"}, "values": {"sites": {"Zr": {"Vzz_1e21_V_per_m2": 0.29, "asymmetry": 0.0, "isotope": "91Zr", "quadrupole_coupling_size_MHz": 1.23, "highest_NQR_line_MHz": 0.368}, "Ti": {"Vzz_1e21_V_per_m2": 0.66, "asymmetry": 0.0, "Vzz_axis": "along c", "isotope": "49Ti", "quadrupole_coupling_size_MHz": 3.93, "highest_NQR_line_MHz": 0.843}, "C1": {"Vzz_1e21_V_per_m2": 0.56, "asymmetry": 0.0}, "C2": {"Vzz_1e21_V_per_m2": 0.32, "asymmetry": 0.0}, "S": {"Vzz_1e21_V_per_m2": 2.47, "asymmetry": 0.0, "isotope": "33S", "quadrupole_coupling_size_MHz": 4.14, "highest_NQR_line_MHz": 2.07}}}, "ground_state": {"method": "r²SCAN", "program": "dft", "energy_above_hull_meV_per_atom": 35, "magnetic_order": "none"}, "notes_on_the_results": {"notes": ["At Zr, C1, C2 and S, a coarser mesh of k-points may change the gradient by up to a quarter, or by 0.04 × 10²¹ V/m² where it is small."]}, "run_times": {"this_property": ["r²SCAN single point with electric field gradients (8 atoms, 4,116 k-points): 19 s on 16 vCPUs (Intel Xeon).", "r²SCAN single point with electric field gradients (8 atoms, 1,800 k-points): 56 s on 4 vCPUs (Intel Xeon).", "Together these used 8.8 vCPU-minutes."]}}